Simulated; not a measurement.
{"formula": "RbLuZnO3", "space_group": "Cmcm", "property": "Bader charges", "method": {"name": "r²SCAN, with Bader's analysis of the density", "program": "our DFT code", "known_error": "In our tests on over 100 crystals, our DFT code's and VASP's mean charges of an element differed by 0.01 e in the median, and by about 0.3 e at most, in perchlorates, where our DFT code's match a calculation with all the electrons."}, "notes": ["A Bader charge is not an oxidation state: in a salt it's usually smaller, and in an alloy it also counts how the atoms share the space.", "Our own script averages the atoms' charges, and gives any maximum of the density on a bond between two like atoms of a non-metal or metalloid to those atoms.", "The remaining notes are on the crystal's structure and ground state.", "The gap in r²SCAN is typically 20 to 30% too narrow, by our tests."], "values": {"mean_charges_e": {"Rb": 0.85, "Lu": 2.16, "Zn": 1.14, "O": -1.39}, "mean_basin_volumes_Å3": {"Rb": 25.8, "Lu": 12.1, "Zn": 10.7, "O": 16.7}}, "structure": {"cell": {"a": 3.461, "b": 12.807, "c": 8.915}, "sites": [["Rb", "4c", 0, 0.2804, 0.25], ["Lu", "4a", 0, 0, 0], ["Zn", "4c", 0, 0.5573, 0.25], ["O", "4c", 0, 0.9681, 0.25], ["O", "8f", 0, 0.3929, 0.5502]], "relaxed_in": "r²SCAN", "starting_structure": "a calculated one from the Open Quantum Materials Database"}, "ground_state": {"method": "r²SCAN", "program": "our DFT code", "energy_above_hull_meV_per_atom": 63, "magnetic_order": "none"}, "run_times": {"this_property": ["Our DFT code, r²SCAN single point with Bader charges (12 atoms, 270 k-points): 42 s on 4 vCPUs (Intel Xeon)."]}}